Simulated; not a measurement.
{"formula": "Sr3Au", "space_group": "P4/mmm", "property": "electric field gradients and quadrupole couplings", "method": {"name": "r²SCAN", "program": "dft", "known_error": "In our tests on 74 crystals, 83 quadrupole couplings of various elements lay typically 10% from the measured ones, and within 25% four times in five, though small ones can be far off."}, "notes": ["The gradients are for atoms at rest. Vzz is the tensor's principal value of largest size. A coupling is the size of eQVzz/h, for the isotope's tabulated quadrupole moment Q (Stone, IAEA, INDC(NDS)-0833, 2021). A site's number counts its element's sites in the structure's order. The gradients are calculated with harder PAW data than usual, which can change the gradients at elements other than Au by about a tenth.", "Spin–orbit coupling is left out, which can move the gradients at and beside Au. In our tests it moved some heavy elements' by next to nothing, and Bi's in Bi₂Se₃ by over half."], "caution": "Some of these results are doubtful; see the notes after them.", "structure": {"cell": {"a": 3.936, "c": 10.419}, "sites": [["Sr", "1a", 0, 0, 0], ["Sr", "2h", 0.5, 0.5, 0.3269], ["Au", "1b", 0, 0, 0.5]], "relaxed_in": "r²SCAN", "starting_structure": "a calculated one from the Alexandria database"}, "values": {"sites": {"Sr1": {"Vzz_1e21_V_per_m2": -2.79, "asymmetry": 0.0, "isotope": "87Sr", "quadrupole_coupling_size_MHz": 20.6, "highest_NQR_line_MHz": 3.43}, "Sr2": {"Vzz_1e21_V_per_m2": 0.63, "asymmetry": 0.0, "isotope": "87Sr", "quadrupole_coupling_size_MHz": 4.66, "highest_NQR_line_MHz": 0.777}}}, "ground_state": {"method": "r²SCAN", "program": "dft", "energy_above_hull_meV_per_atom": 58, "magnetic_order": "none"}, "notes_on_the_results": {"notes": ["At Au, a coarser mesh of k-points changes the gradient by 5%.", "By Löwdin's projections, Au's d orbitals hold 9.70 electrons, and dxy + dx²−y² − (dxz + dyz)/2 − dz² is 0.00, with z along the axis of Vzz. These counts move charge from anions to cations, so they compare only between sites with like neighbours, and to about 0.03 electron. A positive imbalance makes Vzz more positive, but uneven p orbitals, which aren't counted, often outweigh it.", "At Sr1 and Sr2, a coarser mesh of k-points may change the gradient by up to a quarter, or by 0.04 × 10²¹ V/m² where it is small.", "The remaining notes are on the crystal's structure and ground state.", "Another structure of this formula, one built by analogy with a form of Eu₃Au, in space group Pnma, lies 53 meV per atom below the crystal."]}, "run_times": {"this_property": ["r²SCAN single point with electric field gradients (4 atoms, 6,174 k-points, 800 eV cutoff): 63 s on 16 vCPUs (Intel Xeon).", "r²SCAN single point with electric field gradients (4 atoms, 2,420 k-points, 800 eV cutoff): 60 s on 4 vCPUs (Intel Xeon).", "r²SCAN single point (4 atoms, 1,296 k-points): 31 s on 4 vCPUs (Intel Xeon).", "Together these used 23 vCPU-minutes."]}}